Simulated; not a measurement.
{"reaction": "GeCl(NH2)3 → Ge(NH2)3 + Cl", "what": "Loss of Cl from triaminochlorogermane as a radical, in the gas", "ligands": {"NH2": "amido"}, "about": "Each species is calculated as one uncharged molecule in vacuum, in its lowest form found, whatever its form in a real solid, liquid or vapour. Molecules are chosen to fill series, and some have never been made.", "series": ["Loss of Cl from MCl(NH2)3 as a radical, in the gas", "Loss of X from Ge(NH2)3X as a radical, in the gas", "Loss of Cl from GeClZ3 as a radical, in the gas", "Loss of Cl from GeClₙ(NH2)₄₋ₙ as a radical, in the gas"], "method": {"program": "The DFT code, in Gaussian basis sets, with all electrons and scalar relativity (X2C).", "structures": "Shapes, conformers and spins were searched with the learned potential OrbMol-v2. The lowest few of each spin were then relaxed in PBE0-D3(BJ), which also gave the harmonic vibrations. That used x2c-TZVPPall on C and H, and the energies' basis on other atoms.", "energies": "Single points on those structures, each with a search for lower electronic states, in x2c-TZVPPall (quadruple zeta from K on) with added diffuse functions, and with no counterpoise correction. Open shells are unrestricted, and so is a singlet where that lowers it. Each species has the spin that is lowest in ωB97M-V, which is the main method. ωB97M(2) is a double hybrid.", "CCSD(T)": "On restricted Hartree–Fock orbitals, in x2c-TZVPPall, plus MP2's change on going to x2c-QZVPPall with added diffuse functions. Hf to Hg instead have cc-pwCVTZ-PP and cc-pwCVQZ-PP, with core potentials. The valence is correlated, with any shells just under it, and the rest is frozen. It isn't extrapolated to a complete basis.", "thermal_terms": "An ideal gas at 1 bar, of rigid rotors with PBE0-D3(BJ)'s unscaled harmonic vibrations. The entropy of modes under about 100 cm⁻¹ is damped by Grimme's formula. Only one conformer counts, so entropies and free energies of floppy molecules are rough. All the methods share these terms, and the spin–orbit shift.", "charges_and_bond_orders": "Intrinsic charges and spin populations come from the DFT code's own form of intrinsic atomic orbitals, and bond orders are Wiberg–Mayer indices in similar orbitals.", "spin_orbit_coupling": "Only degenerate radicals' first-order lowering is counted, from their PBE0 orbitals, or for a free atom from the DFT code's built-in PBE atom."}, "check_against_measurements": "On 36 measured main-group bond enthalpies (nearly all to H, halogens or alkyls, and none of them to Ga or In), ωB97M-V is off by a mean of 10 kJ/mol (3.1%), and passes the marks that were set beforehand. Its changes between like molecules are 18% off, and 40 of the 40 clear ones have the right sign. The other methods' mean errors are PBE0-D3(BJ) 4.7% on 39, r²SCAN-D4 5.4% on 39, ωB97M(2) 3.3%, CCSD(T) 3.3% on 38. Cases that the two ωB97M functionals were probably fitted to don't count for those.", "check_of_the_search": "Of 139 random reactions that were searched again, with 2.5 times the effort and other random starts, 0 of 263 species and 2 of 32 saddles came out over 4 kJ/mol lower. The largest fall in a barrier was 41 kJ/mol (13%). The reaction enthalpies moved by a mean of 0.1 kJ/mol (0.04%). That leaves out 1 whose repeat hadn't ended.", "products_less_reactants": {"enthalpy_at_298_K_kJ_per_mol": {"ωB97M-V": 414.9, "PBE0-D3(BJ)": 409.2, "r²SCAN-D4": 403.1, "ωB97M(2)": 417.7, "CCSD(T)": 413.6}, "agreement": "The 5 values agree on its sign. They span 15 kJ/mol, or 4% of ωB97M-V's.", "its_parts_kJ_per_mol": {"ωB97M-V electronic energy": 423.1, "spin–orbit shift": -3.7, "PBE0-D3(BJ) zero-point energy": -6.6, "heating to 298 K": 2.0}, "PBE0-D3(BJ)_entropy_at_298_K_J_per_mol_K": 132, "ωB97M-V_Gibbs_energy_at_1_bar_kJ_per_mol": {"298 K": 376, "500 K": 348, "700 K": 320}, "D3(BJ)_dispersion's_part_of_PBE0's_value_kJ_per_mol": 6.6}, "the_broken_bond_in_PBE0-D3(BJ)": {"ligand": "Cl", "distances_Å": {"Ge–Cl": 2.188}, "bond_order": 0.76, "relaxed_force_constant_N_per_m": 199, "ligand's_intrinsic_charge_e": -0.4, "ligand's_Bader_charge_e": -0.62, "electronic_energy_to_part_the_unrelaxed_fragments_kJ_per_mol": 427, "their_relaxation_afterwards_kJ_per_mol": {"the rest": -10, "the ligand": 0}}, "ceilings_on_the_rate": {"method": "A rough ceiling, as no path was searched: the equilibrium constant, times the rate at which the two products would rejoin if every collision of hard spheres 5 Å across did so, and at most kT/h. A barrier to rejoining, a change of spin or the need to line up makes the real rate lower, perhaps by powers of ten. It's the forward rate alone, in the high-pressure limit, so a small molecule at a reactor's pressure can be far slower, and a surface far faster. The rates aren't checked against measurements, and an error of 10 kJ/mol changes one 8-fold at 300 °C. The methods share their entropies, whose error can be tenfold too, and isn't in the spread.", "200 °C": {"log10_of_the_rate_per_s": {"ωB97M-V": -28.9, "PBE0-D3(BJ)": -28.3, "r²SCAN-D4": -27.6, "ωB97M(2)": -29.2, "CCSD(T)": -28.8}, "spread_across_methods_in_powers_of_ten": 1.6, "in_ωB97M-V": {"set_by": "the products' parting", "ΔH_kJ_per_mol": 415, "log10_of_the_prefactor_of_exp(−ΔH/RT)_per_s": 16.9}}, "300 °C": {"log10_of_the_rate_per_s": {"ωB97M-V": -20.9, "PBE0-D3(BJ)": -20.4, "r²SCAN-D4": -19.9, "ωB97M(2)": -21.2, "CCSD(T)": -20.8}, "spread_across_methods_in_powers_of_ten": 1.3, "in_ωB97M-V": {"set_by": "the products' parting", "ΔH_kJ_per_mol": 415, "log10_of_the_prefactor_of_exp(−ΔH/RT)_per_s": 16.9}}, "400 °C": {"log10_of_the_rate_per_s": {"ωB97M-V": -15.3, "PBE0-D3(BJ)": -14.9, "r²SCAN-D4": -14.4, "ωB97M(2)": -15.5, "CCSD(T)": -15.2}, "spread_across_methods_in_powers_of_ten": 1.1, "in_ωB97M-V": {"set_by": "the products' parting", "ΔH_kJ_per_mol": 415, "log10_of_the_prefactor_of_exp(−ΔH/RT)_per_s": 16.9}}}, "species": [{"species": "GeCl(NH2)3", "name": "triaminochlorogermane", "formula": "H6ClGeN3", "spin": "singlet", "starts_relaxed": {"by the learned potential": 32, "by DFT, until clearly higher": 2}, "in_PBE0-D3(BJ)": {"bonds_to_the_centre": [{"ligand": "Cl", "count": 1, "distances_Å": {"Ge–Cl": 2.188}, "bond_order": 0.76, "relaxed_force_constant_N_per_m": 199, "ligand's_intrinsic_charge_e": -0.4}, {"ligand": "NH2", "count": 3, "distances_Å": {"Ge–N": 1.81}, "bond_order": 0.9, "relaxed_force_constant_N_per_m": 344, "ligand's_intrinsic_charge_e": -0.31}], "angles_degrees": {"Cl–Ge–N": [109, 110], "N–Ge–N": [109, 110]}, "centre's_charge_e": {"intrinsic": 1.32, "Bader": 2.15}, "dipole_moment_D": 0.39, "highest_filled_level_eV": -7.79, "orbital_gap_eV": 7.18, "zero_point_energy_kJ_per_mol": 209.4, "entropy_at_298_K_J_per_mol_K": 374, "strongest_harmonic_infrared_bands_[cm⁻¹,km/mol]": [[574, 206], [583, 331], [735, 124], [1571, 101], [3669, 78]], "atoms_Å": "Ge 0.000 0.000 0.000; Cl -0.071 2.021 -0.836; N 1.393 -0.904 -0.720; H 2.127 -0.321 -1.093; H 1.103 -1.568 -1.424; N 0.208 0.098 1.796; H -0.076 0.976 2.205; H 1.150 -0.119 2.090; N -1.544 -0.865 -0.384; H -2.164 -0.920 0.412; H -2.048 -0.493 -1.175"}}, {"species": "Ge(NH2)3", "name": "triamidogermanium", "formula": "H6GeN3", "spin": "doublet", "⟨S²⟩_in_ωB97M-V": 0.755, "starts_relaxed": {"by the learned potential": 32, "by DFT, until clearly higher": 1}, "in_PBE0-D3(BJ)": {"bonds_to_the_centre": [{"ligand": "NH2", "count": 3, "distances_Å": {"Ge–N": 1.847}, "bond_order": 0.95, "relaxed_force_constant_N_per_m": 284, "ligand's_intrinsic_charge_e": -0.31}], "angles_degrees": {"N–Ge–N": [105]}, "centre's_charge_e": {"intrinsic": 0.92, "Bader": 1.51}, "centre's_intrinsic_spin_population": 0.56, "dipole_moment_D": 1.58, "highest_filled_level_eV": -5.27, "orbital_gap_eV": 2.96, "zero_point_energy_kJ_per_mol": 202.9, "entropy_at_298_K_J_per_mol_K": 341, "strongest_harmonic_infrared_bands_[cm⁻¹,km/mol]": [[555, 172], [588, 209], [677, 115], [1561, 108], [3654, 53]], "atoms_Å": "Ge 0.000 0.000 0.000; N 0.364 -1.488 -1.032; H 0.777 -1.243 -1.922; H -0.423 -2.101 -1.196; N 0.651 -0.422 1.676; H 0.710 -1.422 1.823; H 0.151 -0.007 2.450; N 1.147 1.303 -0.632; H 1.622 1.791 0.117; H 0.726 1.983 -1.249"}}, {"species": "Cl", "name": "chlorine atom", "formula": "Cl", "smiles": "[Cl]", "spin": "doublet", "⟨S²⟩_in_ωB97M-V": 0.752}], "run_times": ["search over shapes, conformers and spins, with the learned potential OrbMol-v2, 2 runs (10 to 11 atoms): 61 to 65 s each on 4 vCPUs (AMD EPYC).", "PBE0-D3(BJ) relaxations and vibrations, in the DFT code, 3 runs (1 to 11 atoms): 5 to 263 s each on 4 vCPUs (AMD EPYC, Intel Xeon).", "single points in four functionals, with PBE0's charges and bond orders, in the DFT code, 3 runs (1 to 11 atoms): 7 to 89 s each on 4 vCPUs (AMD EPYC, Intel Xeon).", "CCSD(T) in a triple-zeta basis, and MP2 in a quadruple-zeta one, in the DFT code (11 atoms): 44 s on 16 vCPUs (AMD EPYC).", "CCSD(T) in a triple-zeta basis, and MP2 in a quadruple-zeta one, in the DFT code (10 atoms): 169 s on 8 vCPUs (AMD EPYC).", "CCSD(T) in a triple-zeta basis, and MP2 in a quadruple-zeta one, in the DFT code (1 atoms): 4 s on 4 vCPUs (AMD EPYC).", "PBE0-D3(BJ) single points of the two unrelaxed fragments, in the DFT code (10 atoms): 9 s on 4 vCPUs (AMD EPYC)."]}